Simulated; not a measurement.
{"formula": "Na3Li3Al2F12", "space_group": "Ia-3d", "property": "effective masses", "method": {"name": "r²SCAN without spin–orbit coupling or phonons, as the bare bands' conductivity masses, averaged over each edge's carriers at 300 K", "program": "The DFT code and BoltzTraP2 26.3.1", "known_error": "We have no test on bands as narrow as its holes', whose masses depend strongly on the functional, and whose real carriers often hop as small polarons, while in our tests the electrons' masses of 12 semiconductors were 8% off HSE06's."}, "notes": ["The distance to the next band is the least at one k-point, among the states within 0.1 eV of the edge.", "A density-of-states mass gives the effective density of states at 300 K, and can lie under the conductivity mass where a band isn't parabolic.", "The remaining notes are on the crystal's structure and ground state.", "The gap of a halide in r²SCAN is typically 25 to 35% too narrow, by our tests."], "caution": "Some of these results are doubtful; see the notes after them.", "values": {"electron_mass_mₑ": 0.62, "electron_density_of_states_mass_mₑ": 0.61, "effective_density_of_conduction_states_at_300_K_per_cm3": 1.2e+19, "conduction_bottom_at": "Γ", "distance_to_the_next_conduction_band_eV": 1.84, "hole_mass_mₑ": 27, "hole_density_of_states_mass_mₑ": 22, "effective_density_of_valence_states_at_300_K_per_cm3": 2.6e+21, "valence_top_at": "H", "distance_to_the_next_valence_band_eV": 0.0}, "structure": {"cell": {"a": 12.044}, "sites": [["Na", "24c", 0.125, 0, 0.25], ["Li", "24d", 0.375, 0, 0.25], ["Al", "16a", 0, 0, 0], ["F", "96h", 0.0297, 0.0451, 0.6404]], "relaxed_in": "r²SCAN", "starting_structure": "a measured one from the Crystallography Open Database"}, "ground_state": {"method": "r²SCAN", "program": "dft", "energy_above_hull_meV_per_atom": 0, "magnetic_order": "none"}, "notes_on_the_results": {"notes": ["The valence band comes within 0.02 eV of its top at Γ too.", "Two bands meet at the valence top, to within 5 meV.", "The interpolation failed our checks on a uniform k-mesh of 64 points, so these masses are from one of 216, with any finer points near the band edges.", "A check of the slopes at some points suggests that the interpolation makes the holes about 12% too heavy."]}, "run_times": {"this_property": ["r²SCAN single point with band energies, 17 runs (80 atoms, 3×3×3 k-mesh): from 8 s (bands at 1 k-point) to 2.1 min (bands at 160 k-points) on 16 vCPUs, summing to 21 min.", "BoltzTraP2, band interpolation and Boltzmann transport, 2 runs (80 atoms, 40 bands): 5 s (51 irreducible k-points) and 5 s (224 irreducible k-points) on 4 vCPUs (Intel Xeon).", "Together these used 5.5 vCPU-hours."]}}